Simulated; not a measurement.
{"formula": "BaB2S4", "space_group": "R-3", "property": "electric field gradients and quadrupole couplings", "method": {"name": "r²SCAN+rVV10", "program": "dft", "known_error": "In our tests on 74 crystals, 83 quadrupole couplings of various elements lay typically 10% from the measured ones, and within 25% four times in five, though small ones can be far off."}, "notes": ["The gradients are for atoms at rest. Vzz is the tensor's principal value of largest size. A coupling is the size of eQVzz/h, for the isotope's tabulated quadrupole moment Q (Stone, IAEA, INDC(NDS)-0833, 2021). A site's number counts its element's sites in the structure's order.", "The remaining notes are on the crystal's structure and ground state.", "The gap in r²SCAN+rVV10 is typically 20 to 30% too narrow, by our tests."], "caution": "Some of these results are doubtful; see the notes after them.", "values": {"sites": {"Ba1": {"Vzz_1e21_V_per_m2": -9.77, "asymmetry": 0.0, "isotope": "137Ba", "quadrupole_coupling_size_MHz": 55.7, "highest_NQR_line_MHz": 27.9}, "Ba2": {"Vzz_1e21_V_per_m2": 6.05, "asymmetry": 0.0, "isotope": "137Ba", "quadrupole_coupling_size_MHz": 34.5, "highest_NQR_line_MHz": 17.3}, "B": {"Vzz_1e21_V_per_m2": 2.47, "asymmetry": 0.28, "Vzz_axis": "at 90° to its shortest bond (to S)", "isotope": "11B", "quadrupole_coupling_size_MHz": 2.42, "highest_NQR_line_MHz": 1.23}, "S1": {"Vzz_1e21_V_per_m2": 9.46, "asymmetry": 0.36, "isotope": "33S", "quadrupole_coupling_size_MHz": 15.9, "highest_NQR_line_MHz": 8.11}, "S2": {"Vzz_1e21_V_per_m2": 8.67, "asymmetry": 0.82, "isotope": "33S", "quadrupole_coupling_size_MHz": 14.5, "highest_NQR_line_MHz": 8.05}}}, "structure": {"cell": {"a": 8.825, "c": 22.445}, "sites": [["Ba", "3a", 0, 0, 0], ["Ba", "6c", 0, 0, 0.1998], ["B", "18f", 0.0328, 0.2133, 0.5806], ["S", "18f", 0.0347, 0.2274, 0.415], ["S", "18f", 0.0357, 0.2775, 0.9052]], "relaxed_in": "r²SCAN+rVV10", "starting_structure": "a guess, made by putting other elements into another crystal's structure, and relaxing or resizing it with learned potentials"}, "ground_state": {"method": "r²SCAN+rVV10", "program": "dft", "energy_above_hull_meV_per_atom": 34, "magnetic_order": "none"}, "notes_on_the_results": {"notes": ["By Löwdin's projections, B's p orbital along the axis of Vzz holds 0.62 electrons, and the two across it 0.84 each on average. These counts move charge from anions to cations, so they compare only between sites with like neighbours, and to about 0.03 electron. In our tests such counts followed large changes of a gradient, but not always those of about 10%.", "Where the asymmetry is near 1, Vzz's sign and axis say little.", "The remaining notes are on the crystal's structure and ground state.", "The crystal lies 34 meV per atom above another structure of this formula, a measured one (COD 1510637) in space group Cc."]}, "run_times": {"this_property": ["r²SCAN+rVV10 single point with electric field gradients (21 atoms, 98 k-points): 11 s on 16 vCPUs (AMD EPYC).", "r²SCAN+rVV10 single point (21 atoms, 98 k-points): 13 s on 16 vCPUs (AMD EPYC).", "Together these used 6.4 vCPU-minutes."]}}